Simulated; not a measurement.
{"formula": "Cs2Rb3KBr6", "space_group": "C2/m", "property": "spin–orbit splittings at the band edges", "method": {"name": "r²SCAN with spin–orbit coupling", "program": "dft", "known_error": "In our tests on 11 semiconductors with no atom heavier than tellurium, r²SCAN's split-off energies were typically 5% under the measured ones (in Carrier and Wei, arXiv:cond-mat/0403409), while its gaps are usually too narrow, and its spin splittings have had only one test against measurement (Sakano et al., arXiv:1205.3005)."}, "notes": ["The bands, and so the gap, were made self-consistent with spin–orbit coupling, with no atom moved.", "The crystal has an inversion, which with time reversal keeps every level twofold, so no band's spins are split.", "The remaining notes are on the crystal's structure and ground state.", "The gap of a halide in r²SCAN+rVV10 is typically 25 to 35% too narrow, by our tests."], "caution": "Some of these results are doubtful; see the notes after them.", "values": {"r²SCAN_gap_without_the_coupling_eV": 4.96, "r²SCAN_gap_with_the_coupling_eV": 4.8, "valence_top_at": "Γ", "conduction_bottom_at": "Γ", "valence_spin_splitting_meV": 0, "valence_spin_splitting_coefficient_α_eV_Å": 0, "conduction_spin_splitting_meV": 0, "conduction_spin_splitting_coefficient_α_eV_Å": 0}, "structure": {"cell": {"a": 21.357, "b": 4.888, "c": 9.842, "beta": 103.31}, "sites": [["Cs", "4i", 0.3346, 0, 0.1666], ["Rb", "2a", 0, 0, 0], ["Rb", "4i", 0.3318, 0, 0.6619], ["K", "2c", 0, 0, 0.5], ["Br", "4i", 0.163, 0, 0.0956], ["Br", "4i", 0.1626, 0, 0.5723], ["Br", "4i", 0.4956, 0, 0.7384]], "relaxed_in": "r²SCAN+rVV10", "starting_structure": "a calculated one from the Alexandria database"}, "ground_state": {"method": "r²SCAN+rVV10", "program": "dft", "energy_above_hull_meV_per_atom": 26, "magnetic_order": "none"}, "notes_on_the_results": {"notes": ["Without the coupling, the valence edge at Γ has three levels within 12 meV. With it, the second pair of levels there lies 8.3 meV lower than the first, and the third 76 meV lower. The closest fit to one threefold level has a split-off energy of 71 meV. That doesn't count as a value, since without the coupling another level lies only 69 meV beyond them, and may be among those pairs.", "Without the coupling, the conduction edge isn't a threefold level that lies clear of the other bands, so it gets no split-off energy."]}, "run_times": {"this_property": ["r²SCAN single point (12 atoms, 25 k-points): 11 s on 4 vCPUs (Intel Xeon).", "r²SCAN single point (12 atoms, 96 k-points): 13 s on 16 vCPUs (Intel Xeon).", "r²SCAN single point with band energies (12 atoms, 25 k-points, bands at 60 k-points): 7 s on 16 vCPUs (AMD EPYC).", "r²SCAN single point with band energies (12 atoms, 25 k-points, bands at 11 k-points): 18 s on 4 vCPUs (Intel Xeon).", "r²SCAN+SOC single point with band energies (12 atoms, 25 k-points, with a search for the band edges over many further k-points): 20 s on 16 vCPUs (Intel Xeon).", "Together these used 13 vCPU-minutes."]}}